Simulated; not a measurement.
{"material": "amorphous SiO₂/largely crystalline HfO₂ with an oxide layer of 50% Ga and 50% Sn", "family": "dipole layers between amorphous silica and largely crystalline hafnia", "design": {"dopant": "Sn", "codopant": "Ga", "share": 50}, "added_cations_1e14_per_cm2": {"Ga": 3.63, "Sn": 3.63}, "method": "Learned potentials made this structure. NEP89 quenched the two films, and PET-MAD relaxed them, and then, with every mass set to 25 u, melted the middle of the stack at 5000 K, held it at 3200 K for 4.5 ps, cooled it to 1400 K in 9 ps and then to 100 K, and relaxed it. r²SCAN at 500 eV (PAW, Γ point, dipole correction) then relaxed it for up to 12 steps, towards 0.12 eV/Å. Atoms tagged 0 stayed where the potentials put them, and those tagged 2 moved as one body. The undoped stacks' and crystalline oxides' values were calculated beforehand in the DFT code, with the same PAW files. A threshold shift is the vacuum step of a blank, which is the same stack with a layer of HfO₂, less this stack's.", "check_against_measurements": "This method missed its check: for six elements, differences between mean shifts were 0.32 V off, where 0.25 was allowed and predicting no change gives 0.44. That supports a large change's direction, and not its size. The other quantities are unchecked. No measured shift was compared for Ga. No measured shift was compared for Sn.", "limits": "There is no silicon channel, gate metal or fixed charge, and the layer was put at the interface by hand. The potentials have no explicit long-range electrostatics. PET-MAD's energies favour large dipoles more than r²SCAN's do, so it probably exaggerates differences between layers. The slab's free faces can set its gap. The melt's height is fixed by an assumed volume for each oxide, which the added thickness mostly repeats.", "note": "This is one small glass. Its step scatters from glass to glass by 0.6 to 1.2 V, depending on the layer, so only the mean of many is a prediction. A state's shares are as the DFT code divides it among the atoms, and another division would give other shares.", "zero_of_the_shifts": "The blank only adds HfO₂ to HfO₂, which should shift nothing, yet its vacuum step lies 0.26 ± 0.05 V from that of the stack with no layer, for an unknown cause. So the zero of these shifts is unsure by about that much, and those from the blank were mostly more negative than the measured ones.", "threshold_shift_of_all_cells_V": {"mean": 0.035, "standard_error": 0.071, "cells": 122, "mean_from_the_stack_with_no_layer": 0.296}, "r2SCAN": {"vacuum_step_hafnia_less_silica_eV": -1.489, "slab_gap_eV": 2.759, "highest_filled_state_shares": {"O": 0.96, "Si": 0.01, "Hf": 0.0, "Ga": 0.01, "Sn": 0.01}, "lowest_empty_state_shares": {"O": 0.58, "Si": 0.01, "Hf": 0.04, "Ga": 0.02, "Sn": 0.35}, "threshold_shift_V": 0.942, "largest_force_left_eV_per_angstrom": 0.051, "dopants": {"Ga": {"effective_coordination_number": 4.45, "oxygen_bond_angstrom": 1.913, "share_of_its_oxygens_on_Si": 0.12, "share_of_its_oxygens_on_Hf": 0.71}, "Sn": {"effective_coordination_number": 4.7, "oxygen_bond_angstrom": 2.024, "share_of_its_oxygens_on_Si": 0.19, "share_of_its_oxygens_on_Hf": 0.62}}, "Si_O_Si_bridges": 44, "oxygens_on_one_Si": 8, "O_O_bonds": 0}, "structure_from_the_learned_potentials": {"cell_angstrom": [10.5, 10.5, 29.0], "elements": "O O Si Si O O O O O Si O O O Si Si Si O O Si O Si O O Si O Si O Si O O O O O O O Si Si O Si O Si Si Si O O O Si Si O Si O O O O Si O O Si O O O O O O Si O O O O O Si O Hf O O O O Hf Hf Hf O O O O O Hf O Hf O Hf O O O O Hf Hf O O Hf O O O Hf Hf Hf O O O O Hf O O Hf O O Hf Hf O O O O O O O O Hf O Hf O O O O Hf O O O Hf Hf O Hf O O Hf O Ga Sn O Sn Ga O O O O Ga O O O Sn Ga O O O O Sn O O", "tags": "0101110001010011111010110011101101100000001000010100000110111011010100112212122211112121211122221212111212221122211211221221111211121221222112121111111111111111111111", "positions_angstrom": [[4.548, 9.423, 6.325], [9.801, 3.524, 9.387], [1.286, 8.733, 8.934], [0.302, 2.303, 9.801], [3.683, 1.67, 13.914], [3.844, 10.339, 9.894], [8.358, 1.677, 8.495], [8.595, 7.397, 7.789], [8.01, 4.345, 7.6], [4.061, 6.332, 10.317], [7.079, 8.586, 5.836], [7.257, 9.947, 13.651], [4.397, 6.359, 8.712], [4.321, 5.8, 7.216], [6.215, 8.929, 13.029], [4.012, 9.357, 11.182], [9.148, 9.123, 9.908], [9.418, 6.278, 13.36], [9.282, 5.756, 11.809], [0.946, 1.65, 8.477], [9.383, 7.614, 9.249], [2.76, 8.645, 8.247], [5.902, 1.425, 9.72], [2.751, 2.128, 12.596], [8.089, 6.135, 5.609], [7.242, 4.876, 6.256], [6.819, 7.464, 12.664], [4.256, 1.403, 9.78], [5.565, 9.457, 11.647], [6.336, 0.711, 5.353], [3.658, 7.832, 10.757], [2.761, 5.394, 10.649], [6.229, 2.314, 7.393], [6.02, 5.241, 13.701], [2.43, 3.737, 12.723], [0.662, 1.818, 6.866], [0.393, 9.435, 6.259], [3.767, 2.085, 8.327], [6.037, 2.273, 5.795], [2.039, 2.406, 6.291], [8.977, 3.139, 8.064], [6.831, 1.205, 8.393], [0.171, 0.169, 13.617], [0.237, 0.528, 5.96], [6.647, 10.227, 7.772], [4.456, 2.57, 5.654], [3.451, 2.866, 6.91], [10.176, 10.034, 10.799], [1.895, 8.942, 5.818], [1.722, 4.413, 11.401], [9.952, 2.892, 6.782], [6.951, 3.549, 5.284], [3.434, 4.455, 7.192], [9.718, 8.455, 5.666], [8.378, 7.651, 6.201], [3.696, 1.968, 11.238], [1.486, 3.04, 10.564], [3.227, 8.516, 6.673], [10.006, 9.846, 12.379], [10.048, 1.14, 10.609], [3.159, 9.766, 12.479], [3.613, 6.975, 6.345], [7.813, 5.03, 11.842], [5.348, 5.819, 11.162], [6.135, 9.835, 6.275], [8.997, 6.663, 10.486], [0.512, 7.299, 9.111], [4.202, 3.529, 19.971], [0.296, 9.447, 7.872], [5.799, 5.492, 6.649], [6.497, 5.893, 12.324], [1.178, 9.573, 10.306], [1.608, 0.172, 22.187], [5.443, 8.926, 21.708], [6.599, 0.107, 19.943], [0.239, 0.176, 23.66], [1.316, 7.259, 20.043], [9.445, 1.922, 23.287], [1.607, 7.172, 22.186], [9.445, 8.92, 23.29], [1.607, 5.569, 18.148], [4.383, 2.178, 17.734], [4.078, 10.49, 19.232], [6.308, 2.007, 15.194], [5.488, 7.175, 23.666], [2.978, 10.185, 14.402], [8.3, 0.172, 23.715], [5.321, 5.324, 19.523], [2.72, 1.922, 21.903], [0.042, 5.547, 19.572], [4.037, 7.238, 19.6], [1.779, 1.845, 18.396], [0.24, 7.175, 23.66], [8.299, 3.673, 23.714], [4.192, 8.921, 23.291], [6.856, 7.172, 22.192], [8.296, 4.502, 15.79], [0.192, 5.428, 21.702], [2.654, 0.141, 17.815], [7.968, 1.922, 21.904], [1.113, 9.621, 14.435], [8.86, 8.899, 18.128], [8.294, 3.724, 18.018], [1.607, 3.672, 22.186], [5.154, 8.892, 19.708], [8.299, 7.171, 23.716], [5.488, 0.174, 23.664], [7.968, 5.423, 21.903], [4.043, 5.12, 18.021], [5.581, 1.97, 19.467], [7.97, 8.922, 21.904], [5.488, 3.674, 23.666], [4.192, 5.422, 23.292], [9.996, 2.61, 17.458], [6.159, 8.574, 18.058], [4.193, 1.921, 23.293], [4.502, 2.45, 15.713], [6.618, 7.046, 20.018], [0.193, 8.927, 21.703], [5.442, 5.427, 21.708], [1.23, 0.142, 20.122], [0.239, 3.674, 23.658], [3.047, 3.673, 23.714], [4.079, 10.136, 16.271], [9.357, 0.422, 19.344], [0.113, 1.958, 19.563], [6.671, 3.71, 19.966], [6.857, 0.171, 22.192], [6.694, 5.248, 17.857], [1.368, 3.77, 20.064], [9.379, 3.701, 19.699], [3.048, 0.172, 23.714], [10.47, 9.025, 19.56], [0.192, 1.927, 21.701], [2.721, 8.923, 21.9], [9.251, 5.636, 17.97], [9.444, 5.422, 23.288], [6.856, 3.673, 22.192], [5.441, 1.928, 21.708], [2.78, 3.647, 18.587], [0.195, 3.32, 14.656], [3.047, 7.172, 23.713], [7.901, 7.159, 18.385], [2.72, 5.423, 21.902], [2.522, 7.288, 18.492], [2.82, 5.557, 16.221], [4.664, 4.465, 15.654], [10.042, 5.119, 14.832], [7.69, 0.735, 14.87], [1.544, 8.973, 18.118], [3.418, 7.378, 16.74], [1.393, 1.222, 12.977], [1.178, 6.121, 15.262], [0.824, 2.454, 16.11], [7.242, 10.283, 16.437], [0.243, 5.026, 11.628], [2.419, 3.57, 16.441], [6.488, 5.373, 15.609], [7.839, 0.075, 18.27], [6.946, 7.25, 16.039], [9.33, 7.215, 19.89], [9.53, 0.858, 14.545], [4.998, 8.832, 14.225], [5.749, 8.905, 16.125], [2.067, 1.025, 15.982], [7.214, 1.95, 18.165]]}, "structure_after_r2SCAN": {"cell_angstrom": [10.5, 10.5, 29.0], "elements": "O O Si Si O O O O O Si O O O Si Si Si O O Si O Si O O Si O Si O Si O O O O O O O Si Si O Si O Si Si Si O O O Si Si O Si O O O O Si O O Si O O O O O O Si O O O O O Si O Hf O O O O Hf Hf Hf O O O O O Hf O Hf O Hf O O O O Hf Hf O O Hf O O O Hf Hf Hf O O O O Hf O O Hf O O Hf Hf O O O O O O O O Hf O Hf O O O O Hf O O O Hf Hf O Hf O O Hf O Ga Sn O Sn Ga O O O O Ga O O O Sn Ga O O O O Sn O O", "tags": "0101110001010011111010110011101101100000001000010100000110111011010100112212122211112121211122221212111212221122211211221221111211121221222112121111111111111111111111", "positions_angstrom": [[4.548, 9.423, 6.325], [9.805, 3.516, 9.392], [1.286, 8.733, 8.934], [0.316, 2.304, 9.804], [3.904, 1.636, 13.791], [3.898, 10.327, 9.804], [8.358, 1.677, 8.495], [8.595, 7.397, 7.789], [8.01, 4.345, 7.6], [4.127, 6.33, 10.306], [7.079, 8.586, 5.836], [7.531, 10.009, 13.37], [4.397, 6.359, 8.712], [4.321, 5.8, 7.216], [6.476, 8.986, 12.772], [4.153, 9.364, 11.087], [9.177, 9.103, 9.94], [9.52, 6.288, 13.321], [9.375, 5.736, 11.78], [0.946, 1.65, 8.477], [9.39, 7.606, 9.242], [2.76, 8.645, 8.247], [5.934, 1.442, 9.72], [2.897, 2.095, 12.544], [8.089, 6.135, 5.609], [7.242, 4.876, 6.256], [7.084, 7.545, 12.327], [4.296, 1.393, 9.73], [5.73, 9.507, 11.441], [6.336, 0.711, 5.353], [3.764, 7.828, 10.762], [2.836, 5.395, 10.658], [6.229, 2.314, 7.393], [6.077, 5.566, 13.598], [2.576, 3.704, 12.673], [0.662, 1.818, 6.866], [0.393, 9.435, 6.259], [3.767, 2.085, 8.327], [6.037, 2.273, 5.795], [2.039, 2.406, 6.291], [8.977, 3.139, 8.064], [6.831, 1.205, 8.393], [0.434, 0.094, 13.559], [0.237, 0.528, 5.96], [6.647, 10.227, 7.772], [4.456, 2.57, 5.654], [3.451, 2.866, 6.91], [10.226, 10.026, 10.799], [1.895, 8.942, 5.818], [1.816, 4.384, 11.387], [9.952, 2.892, 6.782], [6.951, 3.549, 5.284], [3.434, 4.455, 7.192], [9.718, 8.455, 5.666], [8.378, 7.651, 6.201], [3.766, 1.967, 11.163], [1.526, 3.038, 10.533], [3.227, 8.516, 6.673], [10.176, 9.784, 12.374], [10.074, 1.135, 10.625], [3.358, 9.801, 12.403], [3.613, 6.975, 6.345], [7.912, 4.989, 11.836], [5.466, 5.808, 11.051], [6.135, 9.835, 6.275], [9.044, 6.601, 10.445], [0.512, 7.299, 9.111], [4.704, 3.576, 19.677], [0.296, 9.447, 7.872], [5.799, 5.492, 6.649], [6.638, 5.978, 12.165], [1.223, 9.59, 10.286], [2.15, 0.216, 21.848], [5.985, 8.97, 21.368], [7.123, 0.126, 19.618], [0.782, 0.22, 23.32], [1.832, 7.269, 19.71], [9.988, 1.966, 22.948], [2.15, 7.216, 21.846], [9.988, 8.964, 22.95], [2.04, 5.596, 17.768], [4.787, 2.188, 17.482], [4.591, 10.586, 19.025], [6.656, 2.019, 14.878], [6.03, 7.219, 23.326], [3.255, 10.113, 14.34], [8.842, 0.216, 23.376], [5.786, 5.399, 19.219], [3.262, 1.966, 21.564], [0.525, 5.586, 19.231], [4.512, 7.311, 19.264], [2.191, 1.959, 18.109], [0.783, 7.219, 23.321], [8.842, 3.717, 23.375], [4.735, 8.965, 22.952], [7.399, 7.216, 21.853], [8.588, 4.458, 15.566], [0.735, 5.472, 21.363], [3.051, 0.208, 17.71], [8.51, 1.966, 21.564], [1.388, 9.538, 14.34], [9.336, 8.964, 17.799], [8.669, 3.78, 17.797], [2.15, 3.716, 21.847], [5.639, 8.946, 19.406], [8.842, 7.215, 23.377], [6.031, 0.218, 23.325], [8.511, 5.467, 21.563], [4.473, 5.207, 17.756], [6.036, 1.986, 19.16], [8.513, 8.966, 21.564], [6.031, 3.718, 23.327], [4.734, 5.466, 22.953], [10.375, 2.641, 17.242], [6.608, 8.56, 17.763], [4.735, 1.965, 22.953], [4.879, 2.435, 15.458], [7.127, 7.106, 19.709], [0.736, 8.971, 21.364], [5.984, 5.471, 21.369], [1.806, 0.161, 19.717], [0.782, 3.718, 23.319], [3.59, 3.717, 23.375], [4.463, 10.125, 16.128], [9.86, 0.445, 19.072], [0.539, 2.047, 19.248], [7.182, 3.76, 19.598], [7.4, 0.215, 21.853], [7.115, 5.351, 17.58], [1.865, 3.849, 19.745], [9.848, 3.784, 19.436], [3.59, 0.216, 23.375], [10.962, 9.049, 19.219], [0.735, 1.971, 21.362], [3.264, 8.967, 21.56], [9.707, 5.666, 17.62], [9.986, 5.466, 22.949], [7.399, 3.717, 21.853], [5.984, 1.972, 21.369], [3.276, 3.692, 18.291], [0.477, 3.32, 14.492], [3.589, 7.216, 23.374], [8.375, 7.221, 18.044], [3.262, 5.467, 21.562], [3.009, 7.291, 18.133], [3.195, 5.536, 15.873], [5.089, 4.415, 15.481], [10.354, 5.126, 14.68], [8.006, 0.759, 14.619], [2.023, 8.958, 17.792], [3.84, 7.348, 16.346], [1.561, 1.191, 12.904], [1.567, 6.074, 14.884], [1.194, 2.437, 15.893], [7.585, 10.318, 16.187], [0.339, 5.0, 11.645], [2.836, 3.549, 16.13], [6.843, 5.433, 15.397], [8.323, 0.12, 17.969], [7.397, 7.302, 15.758], [9.836, 7.261, 19.534], [9.844, 0.837, 14.496], [5.317, 8.848, 14.011], [6.143, 8.918, 15.861], [2.362, 0.954, 15.838], [7.658, 1.967, 17.861]]}, "run_times": ["melt and quench of 2 cells with the learned potential PET-MAD, 64 runs (166 atoms): 2,485 to 5,979 s each on 4 vCPUs (AMD EPYC, Intel Xeon).", "r²SCAN relaxation, 128 runs (166 atoms): 150 to 1,558 s each on 16 vCPUs (AMD EPYC, Intel Xeon).", "HSE06 single point, 4 runs (166 atoms): 434 to 637 s each on 16 vCPUs (AMD EPYC)."]}